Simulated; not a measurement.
{"formula": "TiAlGe", "space_group": "P4/nmm", "property": "plasma frequency and Fermi velocity", "method": {"name": "r²SCAN", "program": "The DFT code and BoltzTraP2 26.3.1", "known_error": "In our tests on 28 metals, its plasma frequencies missed the measured ones by 13% in the median and were mostly too high, most of all in the magnets Fe and FeSn, at 1.7 and 2.6 times the measured."}, "notes": ["BoltzTraP2 interpolated the bands from 196 irreducible k-points. The sums over the Fermi surface are at 300 K, without spin–orbit coupling. The plasma frequency is Drude's, unscreened. All electrons are taken to have one mean free path λ, which isn't calculated. Correlations that make electrons heavier are left out."], "values": {"plasma_frequency_eV": 3.23, "rms_fermi_velocity_1e5_m_per_s": 3.66, "resistivity_times_mean_free_path_1e-16_ohm_m2": 18.4, "lowest_plasma_frequency_eV": 1.97, "highest_plasma_frequency_eV": 3.71, "resistivity_times_mean_free_path_along_best_axis_1e-16_ohm_m2": 14.5, "resistivity_times_mean_free_path_along_worst_axis_1e-16_ohm_m2": 40.3}, "structure": {"origin_choice": 2, "cell": {"a": 3.935, "c": 6.441}, "sites": [["Ti", "2a", 0.75, 0.25, 0], ["Al", "2c", 0.25, 0.25, 0.3199], ["Ge", "2c", 0.25, 0.25, 0.7101]], "relaxed_in": "r²SCAN", "starting_structure": "a calculated one from the Alexandria database"}, "ground_state": {"method": "r²SCAN", "program": "dft", "energy_above_hull_meV_per_atom": 49, "magnetic_order": "none"}, "notes_on_the_results": {"notes": ["The plasma frequency is 3.71 eV in the ab plane and 1.97 along c, with a root mean square of 3.23. On their own k-mesh, these sums have 0.50 states per eV and atom at the Fermi level.", "The resistivity times λ is 14.5 × 10⁻¹⁶ Ω m² in the ab plane and 40.3 along c, with a harmonic mean of 18.4."]}, "run_times": {"this_property": ["r²SCAN single point with band energies, 3 runs (6 atoms, 432 k-points): from 11 s (bands at 84 k-points) to 20 s (bands at 320 k-points) on 4 vCPUs (Intel Xeon), summing to 46 s.", "BoltzTraP2, band interpolation and Boltzmann transport, 2 runs (6 atoms, 4 bands): 3 s (84 irreducible k-points) and 3 s (196 irreducible k-points) on 4 vCPUs (AMD EPYC).", "Together these used 3.5 vCPU-minutes."]}}